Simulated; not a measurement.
{"material": "amorphous SiO₂/largely crystalline HfO₂ with an oxide layer of 75% Gd and 25% Ra", "family": "dipole layers between amorphous silica and largely crystalline hafnia", "design": {"dopant": "Gd", "codopant": "Ra", "share": 25}, "added_cations_1e14_per_cm2": {"Gd": 5.44, "Ra": 1.81}, "method": "Learned potentials made this structure. NEP89 quenched the two films, and PET-MAD relaxed them, and then, with every mass set to 25 u, melted the middle of the stack at 5000 K, held it at 3200 K for 4.5 ps, cooled it to 1400 K in 9 ps and then to 100 K, and relaxed it. r²SCAN in VASP at 420 eV (PAW, Γ point, dipole correction) then relaxed it for up to 12 steps, towards 0.12 eV/Å. Atoms tagged 0 stayed where the potentials put them, and those tagged 2 moved as one body. A threshold shift is the vacuum step of a blank, which is the same stack with a layer of HfO₂, less this stack's. The learned potential is poor for open 4f shells, so it melted Y in place of Gd, and only the DFT relaxation tells the two apart. There Gd is trivalent, with its 4f electrons held in the core, so their levels are left out of the gap. Our DFT code has no PAW file of Eu, Gd or Yb with 4f in the core, so VASP calculated these cells. The undoped ones are our DFT code's.", "check_against_measurements": "This method missed its check: for six elements, differences between mean shifts were 0.32 V off, where 0.25 was allowed and predicting no change gives 0.44. That supports a large change's direction, and not its size. The other quantities are unchecked. Measured with Gd alone, in other stacks: about −0.35 V from a cap of unknown dose, though +0.11 V without the gate's silicon overlayer (Caraveo-Frescas et al., Applied Physics Letters, 2012). No measured shift was compared for Ra.", "limits": "There is no silicon channel, gate metal or fixed charge, and the layer was put at the interface by hand. The potentials have no explicit long-range electrostatics. PET-MAD's energies favour large dipoles more than r²SCAN's do, so it probably exaggerates differences between layers. The slab's free faces can set its gap. The melt's height is fixed by an assumed volume for each oxide, which the added thickness mostly repeats.", "note": "This is one small glass. Its step scatters from glass to glass by 0.6 to 1.2 V, depending on the layer, so only the mean of many is a prediction. A state's shares are of its weight inside VASP's PAW spheres, and another division would give other shares.", "zero_of_the_shifts": "The blank only adds HfO₂ to HfO₂, which should shift nothing, yet its vacuum step lies 0.26 ± 0.05 V from that of the stack with no layer, for an unknown cause. So the zero of these shifts is unsure by about that much, and those from the blank were mostly more negative than the measured ones.", "threshold_shift_of_all_cells_V": {"mean": -0.665, "standard_error": 0.073, "cells": 128, "mean_from_the_stack_with_no_layer": -0.4}, "r2SCAN": {"vacuum_step_hafnia_less_silica_eV": -1.685, "slab_gap_eV": 3.28, "highest_filled_state_shares": {"Si": 0.0, "O": 0.92, "Hf": 0.03, "Ra": 0.01, "Gd": 0.03}, "lowest_empty_state_shares": {"Si": 0.0, "O": 0.13, "Hf": 0.87, "Ra": 0.0, "Gd": 0.0}, "threshold_shift_V": 0.525, "largest_force_left_eV_per_angstrom": 0.126, "dopants": {"Gd": {"effective_coordination_number": 5.32, "oxygen_bond_angstrom": 2.287, "share_of_its_oxygens_on_Si": 0.43, "share_of_its_oxygens_on_Hf": 0.52}, "Ra": {"effective_coordination_number": 5.88, "oxygen_bond_angstrom": 2.893, "share_of_its_oxygens_on_Si": 0.5, "share_of_its_oxygens_on_Hf": 0.5}}, "Si_O_Si_bridges": 43, "oxygens_on_one_Si": 10, "O_O_bonds": 0}, "structure_from_the_learned_potentials": {"cell_angstrom": [10.5, 10.5, 30.0], "elements": "Si Si O O Si O Si O Si Si O O O O O O Si O O Si O O Si O O O O O Si O O O O Si O O Si Si O O Si O Si Si O O Si Si O O O O O O Si O O O O O O O Si O O Si O Si Si O O Si O O O O O O Hf O Hf O O O Hf O O O O O O O Hf O O Hf O O O Hf O Hf Hf Hf Hf O Hf O Hf Hf O Hf O O O O O Hf O O Hf Hf O O Hf Hf O O O O O O O O O Hf Hf O O O Hf O Hf Hf O Ra O O O Gd O O Gd Gd Ra O O O O Gd Gd O Gd", "tags": "0101000011100001110111100100111111100110000111000101011000111001111011102221111221112111112212221111212212212112212121122121211112111222112111121111111111111111111", "positions_angstrom": [[4.026, 0.804, 6.364], [8.032, 4.474, 11.493], [7.85, 9.579, 5.518], [6.233, 7.598, 10.09], [6.425, 9.243, 6.276], [7.815, 1.216, 8.732], [9.622, 6.257, 6.193], [5.628, 2.714, 9.011], [4.534, 6.248, 13.773], [2.762, 2.589, 10.787], [2.15, 5.599, 11.896], [0.784, 2.546, 5.673], [5.471, 4.987, 5.724], [0.204, 5.222, 5.493], [9.85, 6.064, 7.812], [3.65, 7.169, 10.199], [6.851, 2.008, 9.777], [1.841, 10.047, 9.886], [6.724, 6.075, 7.785], [6.753, 6.18, 9.445], [10.399, 4.122, 9.714], [3.588, 3.892, 10.401], [10.412, 3.114, 10.967], [9.876, 7.841, 5.846], [8.093, 5.905, 5.684], [2.109, 10.354, 12.585], [2.8, 4.302, 5.612], [1.184, 4.244, 7.686], [4.886, 7.834, 10.989], [6.196, 0.908, 10.76], [1.351, 6.363, 9.454], [2.231, 2.026, 9.391], [7.244, 4.808, 12.829], [4.731, 4.034, 9.278], [5.631, 5.152, 9.945], [3.598, 0.368, 7.897], [8.024, 10.09, 8.641], [2.204, 6.711, 10.792], [4.904, 7.213, 12.497], [4.524, 2.376, 6.208], [1.084, 0.961, 5.976], [5.212, 10.276, 5.892], [9.383, 9.387, 6.088], [9.13, 0.268, 11.363], [9.529, 3.961, 12.044], [3.816, 1.607, 11.544], [1.238, 4.073, 6.074], [2.177, 0.593, 8.686], [4.113, 4.438, 7.865], [4.608, 9.43, 11.191], [6.049, 7.687, 5.877], [5.682, 6.6, 14.883], [2.629, 0.649, 5.496], [8.379, 9.831, 10.208], [4.986, 0.418, 11.686], [6.734, 9.429, 7.878], [9.28, 9.691, 7.693], [1.032, 0.646, 7.564], [7.558, 3.141, 10.665], [1.425, 2.952, 11.653], [1.612, 8.017, 11.552], [10.432, 10.447, 5.395], [4.257, 4.004, 6.307], [8.364, 0.707, 12.688], [8.053, 5.676, 10.325], [1.361, 9.573, 11.368], [9.888, 1.598, 10.695], [0.467, 5.274, 8.706], [1.833, 0.579, 14.008], [10.32, 9.746, 11.768], [2.503, 10.166, 15.191], [6.55, 6.152, 6.191], [5.552, 9.724, 23.793], [8.018, 8.305, 22.451], [3.002, 9.848, 23.907], [5.426, 4.498, 16.614], [9.581, 5.204, 18.806], [0.283, 1.134, 21.844], [1.334, 4.84, 19.116], [0.025, 9.875, 23.95], [9.854, 1.301, 23.597], [1.254, 6.619, 20.186], [0.196, 8.27, 21.846], [0.636, 3.329, 17.726], [9.621, 4.638, 23.464], [1.574, 9.918, 20.234], [9.097, 7.992, 18.513], [8.334, 5.992, 16.532], [9.079, 3.451, 15.569], [0.166, 4.7, 21.778], [3.113, 6.505, 23.834], [8.042, 4.453, 22.28], [5.823, 1.384, 19.915], [0.617, 2.964, 23.743], [8.487, 6.33, 23.924], [6.773, 9.909, 22.224], [6.607, 2.526, 15.125], [5.457, 8.253, 21.565], [5.34, 5.166, 21.702], [10.09, 4.828, 16.6], [5.582, 1.249, 21.988], [2.7, 9.849, 18.546], [4.257, 8.187, 23.345], [1.947, 2.96, 22.218], [5.393, 8.528, 19.423], [2.77, 8.214, 21.931], [1.658, 9.911, 22.3], [6.625, 3.083, 20.753], [4.309, 1.001, 23.598], [0.418, 1.473, 19.622], [7.796, 6.286, 20.506], [9.679, 7.98, 23.502], [0.427, 6.39, 23.806], [5.605, 6.522, 19.045], [2.847, 4.752, 21.99], [1.732, 0.967, 18.079], [5.834, 1.691, 24.605], [5.226, 4.617, 19.701], [6.894, 10.024, 20.161], [8.704, 2.91, 24.306], [6.983, 6.279, 22.407], [8.422, 4.165, 20.196], [8.092, 0.82, 22.876], [4.365, 10.375, 19.64], [4.376, 4.888, 23.499], [7.692, 6.5, 18.384], [7.06, 4.443, 18.686], [4.02, 8.461, 17.888], [1.261, 8.587, 18.001], [3.533, 2.965, 23.668], [9.744, 10.295, 19.294], [6.849, 1.167, 18.119], [9.271, 2.464, 19.838], [5.605, 6.717, 23.781], [2.787, 1.096, 22.076], [1.74, 6.415, 22.236], [5.767, 2.611, 17.008], [4.269, 1.683, 16.195], [6.065, 4.244, 24.285], [3.368, 4.98, 18.944], [8.15, 9.991, 18.118], [4.772, 2.726, 18.881], [0.196, 8.315, 19.622], [6.894, 2.758, 23.366], [0.245, 5.648, 14.903], [0.469, 8.286, 15.427], [1.654, 2.994, 20.214], [6.761, 8.487, 17.941], [2.687, 4.107, 15.734], [2.029, 2.193, 16.324], [1.331, 5.862, 17.398], [4.406, 4.641, 13.502], [8.692, 1.436, 14.706], [4.633, 2.524, 14.0], [5.072, 9.294, 15.303], [3.132, 6.667, 14.559], [0.333, 0.867, 14.563], [5.268, 0.508, 13.264], [8.585, 10.307, 16.258], [3.556, 5.755, 16.755], [7.143, 4.846, 14.987], [2.481, 2.088, 14.034], [1.837, 4.726, 13.762]]}, "structure_after_r2SCAN": {"cell_angstrom": [10.5, 10.5, 30.0], "elements": "Si Si O O Si O Si O Si Si O O O O O O Si O O Si O O Si O O O O O Si O O O O Si O O Si Si O O Si O Si Si O O Si Si O O O O O O Si O O O O O O O Si O O Si O Si Si O O Si O O O O O O Hf O Hf O O O Hf O O O O O O O Hf O O Hf O O O Hf O Hf Hf Hf Hf O Hf O Hf Hf O Hf O O O O O Hf O O Hf Hf O O Hf Hf O O O O O O O O O Hf Hf O O O Hf O Hf Hf O Ra O O O Gd O O Gd Gd Ra O O O O Gd Gd O Gd", "tags": "0101000011100001110111100100111111100110000111000101011000111001111011102221111221112111112212221111212212212112212121122121211112111222112111121111111111111111111", "positions_angstrom": [[4.026, 0.804, 6.364], [8.071, 4.472, 11.442], [7.85, 9.579, 5.518], [6.286, 7.59, 10.064], [6.425, 9.243, 6.276], [7.815, 1.216, 8.732], [9.622, 6.257, 6.193], [5.628, 2.714, 9.011], [4.671, 6.211, 13.692], [2.771, 2.559, 10.745], [2.122, 5.552, 11.841], [0.784, 2.546, 5.673], [5.471, 4.987, 5.724], [0.204, 5.222, 5.493], [9.85, 6.064, 7.812], [3.707, 7.115, 10.22], [6.857, 2.011, 9.768], [1.909, 10.035, 9.879], [6.724, 6.075, 7.785], [6.785, 6.168, 9.43], [10.431, 4.13, 9.734], [3.593, 3.872, 10.387], [10.441, 3.097, 10.964], [9.876, 7.841, 5.846], [8.093, 5.905, 5.684], [2.265, 10.218, 12.593], [2.8, 4.302, 5.612], [1.184, 4.244, 7.686], [4.946, 7.832, 10.963], [6.244, 0.918, 10.772], [1.387, 6.365, 9.406], [2.174, 2.043, 9.358], [7.276, 4.845, 12.76], [4.742, 4.038, 9.276], [5.66, 5.145, 9.944], [3.598, 0.368, 7.897], [8.024, 10.09, 8.641], [2.234, 6.673, 10.757], [5.048, 7.271, 12.494], [4.524, 2.376, 6.208], [1.084, 0.961, 5.976], [5.212, 10.276, 5.892], [9.383, 9.387, 6.088], [9.188, 0.238, 11.34], [9.54, 3.93, 12.033], [3.806, 1.52, 11.402], [1.238, 4.073, 6.074], [2.177, 0.593, 8.686], [4.113, 4.438, 7.865], [4.652, 9.422, 11.102], [6.049, 7.687, 5.877], [5.796, 6.473, 14.86], [2.629, 0.649, 5.496], [8.413, 9.815, 10.198], [4.999, 0.402, 11.639], [6.734, 9.429, 7.878], [9.28, 9.691, 7.693], [1.032, 0.646, 7.564], [7.585, 3.148, 10.627], [1.451, 2.903, 11.66], [1.644, 7.978, 11.508], [10.432, 10.447, 5.395], [4.257, 4.004, 6.307], [8.438, 0.612, 12.694], [8.104, 5.666, 10.274], [1.453, 9.542, 11.358], [9.899, 1.594, 10.675], [0.467, 5.274, 8.706], [2.107, 0.463, 14.02], [10.42, 9.769, 11.726], [2.84, 10.125, 15.221], [6.55, 6.152, 6.191], [5.886, 9.479, 23.636], [8.351, 8.06, 22.293], [3.336, 9.603, 23.749], [5.765, 4.378, 16.505], [9.843, 5.023, 18.698], [0.625, 0.892, 21.694], [1.695, 4.635, 18.997], [0.359, 9.631, 23.792], [10.187, 1.056, 23.439], [1.577, 6.404, 20.05], [0.534, 8.031, 21.707], [0.968, 3.186, 17.642], [9.954, 4.394, 23.306], [1.943, 9.629, 20.074], [9.305, 7.812, 18.584], [8.662, 5.921, 16.45], [9.332, 3.3, 15.615], [0.528, 4.473, 21.653], [3.447, 6.26, 23.677], [8.375, 4.208, 22.122], [6.087, 1.156, 19.766], [0.951, 2.719, 23.586], [8.82, 6.086, 23.767], [7.107, 9.664, 22.066], [6.936, 2.456, 15.048], [5.767, 8.044, 21.41], [5.661, 4.932, 21.564], [10.369, 4.675, 16.567], [5.915, 1.004, 21.83], [2.958, 9.606, 18.319], [4.59, 7.943, 23.188], [2.28, 2.715, 22.06], [5.651, 8.303, 19.262], [3.103, 7.97, 21.773], [1.992, 9.666, 22.143], [6.928, 2.855, 20.618], [4.642, 0.756, 23.44], [0.729, 1.249, 19.516], [8.044, 5.996, 20.37], [10.012, 7.735, 23.344], [0.76, 6.146, 23.648], [5.913, 6.303, 18.909], [3.181, 4.508, 21.832], [2.022, 0.772, 18.008], [6.168, 1.447, 24.448], [5.539, 4.412, 19.578], [7.176, 9.811, 20.02], [9.038, 2.666, 24.148], [7.316, 6.035, 22.25], [8.7, 3.923, 20.036], [8.426, 0.576, 22.718], [4.665, 10.16, 19.38], [4.71, 4.644, 23.342], [7.982, 6.317, 18.279], [7.352, 4.197, 18.519], [4.268, 8.146, 17.763], [1.49, 8.391, 17.816], [3.867, 2.72, 23.511], [10.077, 10.093, 19.178], [7.212, 1.025, 18.061], [9.604, 2.264, 19.699], [5.939, 6.472, 23.624], [3.12, 0.852, 21.919], [2.074, 6.17, 22.079], [6.204, 2.519, 16.946], [4.688, 1.576, 16.167], [6.399, 3.999, 24.128], [3.695, 4.771, 18.83], [8.429, 9.783, 18.073], [5.096, 2.548, 18.763], [0.525, 8.1, 19.479], [7.228, 2.513, 23.208], [0.481, 5.421, 14.843], [0.83, 8.034, 15.152], [1.984, 2.762, 20.087], [7.021, 8.302, 17.82], [3.164, 3.974, 15.605], [2.45, 2.077, 16.31], [1.65, 5.667, 17.309], [4.505, 4.645, 13.287], [8.981, 1.27, 14.715], [4.89, 2.567, 14.037], [5.497, 9.228, 15.19], [3.272, 6.615, 14.487], [0.6, 0.697, 14.559], [5.285, 0.506, 13.211], [8.745, 10.085, 16.195], [3.921, 5.732, 16.654], [7.446, 4.791, 14.925], [2.712, 1.99, 13.98], [2.056, 4.518, 13.668]]}, "run_times": ["melt and quench of 2 cells with the learned potential PET-MAD, 64 runs (163 atoms): 2,218 to 5,334 s each on 4 vCPUs (AMD EPYC, Intel Xeon).", "r²SCAN relaxation in VASP, 128 runs (163 atoms): 1,166 to 4,806 s each on 16 vCPUs (AMD EPYC, Intel Xeon).", "HSE06 single point in VASP, 4 runs (163 atoms): 1,309 to 2,585 s each on 16 vCPUs (AMD EPYC, Intel Xeon)."]}